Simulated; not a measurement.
{"film": "amorphous Y₂O₃", "guest": "Al", "charge": "+3", "method": "Plane-wave PAW DFT in our DFT code, at Γ, in fixed periodic cells with one added atom of the guest. Many starts were proposed by a learned potential, and r²SCAN found every structure here, with a cutoff of 330 eV, coarse grids and a held total spin. Energies are single points at those structures, with a free spin and the program's search for lower electronic states, in r²SCAN, r²SCAN+rVV10 and PBEsol at 570 eV, and in HSE06 and DD-PBE0 at 510 eV. (The cutoffs are smooth, and the program's warnings quote their upper ends, 10% higher.) Another method may prefer another site, spin or path than r²SCAN's. DD-PBE0 is PBE0 with 1/ε∞ of exact exchange, here 0.26. A full shell with a wide gap was tested for a magnetic state only in r²SCAN. There is no spin–orbit coupling, and no thermal or zero-point term. A cell's highest filled and lowest empty Kohn–Sham levels are given where they lie at the guest, shifted for its images, which can put them outside the gap.", "cells": "The film is modelled by 6 periodic cells, with no surface, which were chosen from 12 for a low energy and a wide gap. First the learned potential PET-MAD-S 1.6 quenched them from the melt at a median rate of about 600 K/ps, with springs to keep hot anions from pairing. r²SCAN, in an earlier build of our DFT code, then aged each by keeping whichever of over 100 local disturbances lowered it, and r²SCAN+rVV10 relaxed it to zero stress. This record uses 1 of them. Cell 1 is left out, as its film partly crystallised during the searches.", "check_against_measurements": "This film and charge haven't been checked. In the method's main check, which it missed, singly charged ions' barriers in SiO₂ and As₂Se₃ were about a quarter too low. Six looser comparisons were from 56% too low to 31% too high, and four disputed or doubtful measurements were missed by factors of 2 to 9.", "known_errors": "Cells' barriers scatter by a median 21% of their mean. A missed chain leaves a barrier too high, and a missed site too low. Searched twice as hard from another seed, 11 barriers under 2.8 eV moved by a mean of 7% (37% at worst). Higher ones are usually too high: 11 moved by a mean of 12% (39% at worst), mostly downwards. The RPA, at r²SCAN's structures, differed from 113 full shells' barriers by a mean of 4%, and VASP's r²SCAN from 14 barriers by 1%. In cells four times as large, 9 barriers at charge +1 moved by a mean of 1.4%, and 3 other saddles weren't found again. Real films have rarer and deeper traps, and other defects, than a few small cells do.", "film_alone": {"atoms_in_a_cell": {"O": 63, "Y": 42}, "density_g_per_cm3": 5.19, "r²SCAN_permittivity_at_Γ_as_a_median_of_three_cells": {"static": 17.87, "optical": 3.85}, "gap_at_Γ_eV": {"r²SCAN": 4.22, "r²SCAN+rVV10": 4.15, "PBEsol": 3.64, "HSE06": 5.21, "DD-PBE0": 6.03}}, "definitions": "A cell's barrier is the highest top on the lowest chain of hops found that takes the guest from its lowest site to a site at least 10 Å away, and counts from the lowest site. The search, in r²SCAN, pulled the guest from the low sites in many directions, ran elastic bands between some of them, converged the saddles that mattered, and relaxed to both sides of each. The other methods were run only at the first site and r²SCAN's one or two highest tops, so they can miss their own highest. It's that atom's own barrier, with no field and no other defect. The charge is the whole cell's, and the barrier has no correction for its images. The film's strain energy is that of its atoms as they stand, with the guest taken away, over the untouched film. Its lasting change compares the last site with the first, each emptied and relaxed. Two of the film's atoms count as bonded up to 0.33 Å over their covalent radii's sum, unless both are Si, Ge, B or P and they share two or more N, O or C neighbours. A bond is listed as broken or made only if their distance also changes by over 0.5 Å, and a metal's contacts with metals, Si or Ge aren't listed.", "this_charge's_mean_energy_over_the_stablest_at_mid-gap_eV": {"r²SCAN": 0.0, "HSE06": 0.0}, "mean_barrier_eV": {"r²SCAN": 3.55, "r²SCAN+rVV10": 3.55, "PBEsol": 3.37, "HSE06": 3.55, "DD-PBE0": 3.57}, "methods_spread_percent_of_r²SCAN's": 6, "rates": {"about": "log₁₀ of the rate a second of such a move, from each method's mean barrier, with an assumed prefactor of 10¹³ a second, no field, and the film and the charge unchanged. An error of 0.2 eV is 1.5 powers of ten at 400 °C.", "100 °C": {"r²SCAN": -34.9, "r²SCAN+rVV10": -34.9, "PBEsol": -32.5, "HSE06": -34.9, "DD-PBE0": -35.2, "r²SCAN's_slowest_and_fastest_cells": [-34.9, -34.9]}, "400 °C": {"r²SCAN": -13.6, "r²SCAN+rVV10": -13.6, "PBEsol": -12.2, "HSE06": -13.6, "DD-PBE0": -13.7, "r²SCAN's_slowest_and_fastest_cells": [-13.6, -13.6]}}, "by_cell": {"cell 2": {"search": "9 paths that a learned potential proposed, 248 pulls and 12 bands met 230 sites and 42 converged saddles, in 17,362 force calls, of which the last 4,693 gained little or nothing.", "barrier_eV": {"r²SCAN": 3.55, "r²SCAN+rVV10": 3.55, "PBEsol": 3.37, "HSE06": 3.55, "DD-PBE0": 3.57}, "r²SCAN": {"lowest_site": {"film's_bonds_changed": {"broken": {"Y–O": 9}, "made": {"Y–O": 6}}, "neighbours_Å": "O 1.83, O 1.85, O 1.88, O 1.93, O 1.98", "guest's_Bader_charge_e": 2.57, "cell's_moment_μB": 0, "film's_strain_energy_eV": 7.97, "atoms_within_3.6_Å_of_the_guest_xyz": "O 1.15 1.13 0.86; O -1.41 1.18 0.16; O 0.34 -1.35 1.26; O -1.26 -1.08 -0.98; O 1.01 0.35 -1.66; Y 0.21 -1.72 -2.43; Y -0.36 2.72 1.54; Y 2.33 2.12 -0.63; Y 1.70 0.06 2.76; O 2.04 -2.19 -1.25; Y -2.63 0.74 -1.83; Y -2.58 -2.03 0.48"}, "highest_top": {"distance_from_the_lowest_site_Å": 5.6, "film's_bonds_changed_since_then": {"broken": {"Y–O": 11}, "made": {"Y–O": 12}}, "neighbours_Å": "O 1.73, O 1.73, O 1.76, O 2.12, O 2.24", "guest's_Bader_charge_e": 2.55, "cell's_moment_μB": 0, "film's_strain_energy_eV": 8.59, "atoms_within_3.6_Å_of_the_guest_xyz": "O 0.25 -0.62 1.59; O -1.39 -0.76 -0.71; O 1.13 1.13 -0.72; O 1.29 -1.53 -0.71; O -0.88 1.81 0.97; Y 2.69 -0.05 0.45; Y -2.85 0.84 0.12; Y -0.86 -2.85 0.28; Y -1.27 0.02 -2.86; O -1.93 1.78 -1.73; Y 0.18 1.30 2.93; Y 0.64 3.20 -0.05; O 2.28 1.29 2.15"}, "hops": [{"top_eV": 3.37, "top_is": "the highest point of a pull or a band, as no saddle converged", "neighbours_at_the_top_Å": "O 1.81, O 1.82, O 1.89, O 1.94, O 1.96", "next_site_eV": 0.36, "neighbours_there_Å": "O 1.84, O 1.85, O 1.88, O 1.92, O 1.93", "guest_moves_Å": 0.1, "film's_largest_move_Å": 1.2}, {"top_eV": 2.98, "neighbours_at_the_top_Å": "O 1.78, O 1.80, O 1.88, O 1.93", "next_site_eV": 1.16, "neighbours_there_Å": "O 1.77, O 1.78, O 1.79, O 1.79", "guest_moves_Å": 2.4, "film's_largest_move_Å": 1.7, "lesser_sites_passed": 3}, {"top_eV": 3.25, "top_is": "the highest point of a pull or a band, as no saddle converged", "neighbours_at_the_top_Å": "O 1.67, O 1.68, O 1.74", "next_site_eV": 1.8, "neighbours_there_Å": "O 1.72, O 1.76, O 1.81, O 1.86", "guest_moves_Å": 1.0, "film's_largest_move_Å": 1.2, "lesser_sites_passed": 1}, {"top_eV": 3.55, "neighbours_at_the_top_Å": "O 1.73, O 1.73, O 1.76, O 2.12, O 2.24", "next_site_eV": 1.81, "neighbours_there_Å": "O 1.75, O 1.76, O 1.79, O 1.82", "guest_moves_Å": 3.4, "film's_largest_move_Å": 2.0, "lesser_sites_passed": 3}, {"top_eV": 3.41, "neighbours_at_the_top_Å": "O 1.71, O 1.72, O 1.72", "next_site_eV": 1.17, "neighbours_there_Å": "O 1.72, O 1.77, O 1.78, O 1.79", "guest_moves_Å": 3.4, "film's_largest_move_Å": 2.1, "lesser_sites_passed": 6}, {"top_eV": 3.31, "neighbours_at_the_top_Å": "O 1.68, O 1.68, O 1.70", "next_site_eV": 2.85, "neighbours_there_Å": "O 1.72, O 1.73, O 1.76, O 1.82", "guest_moves_Å": 0.8, "film's_largest_move_Å": 1.7, "lesser_sites_passed": 3}], "film's_bonds_changed_at_the_end": {"broken": {"Y–O": 28}, "made": {"Y–O": 23}}, "lasting_change_in_the_film_eV": -1.16}}}, "run_times": ["further relaxations at one charge, in r²SCAN at the searches' cutoff, in our DFT code (106 atoms): 1,576 s on 8 vCPUs (AMD EPYC).", "a stretch of the search for hops, in r²SCAN at the searches' cutoff, in our DFT code, 6 runs (106 atoms): 2,567 to 7,584 s each on 8 vCPUs (AMD EPYC).", "searches for saddles and their ends with a learned potential, and not DFT, 2 runs (106 atoms): 679 to 744 s each on one shared H100.", "saddles from proposed paths, in r²SCAN at the searches' cutoff, in our DFT code (106 atoms): 5,121 s on 8 vCPUs (AMD EPYC).", "single points in r²SCAN, with the search for lower states, in our DFT code, 4 runs (105 to 106 atoms): 160 to 720 s each on 8 vCPUs (AMD EPYC).", "single points in r²SCAN, then r²SCAN+rVV10, then PBEsol, with the search for lower states, in our DFT code, 3 runs (106 atoms): 92 to 234 s each on 8 vCPUs (AMD EPYC, Intel Xeon).", "single points in HSE06, then DD-PBE0, with the search for lower states, in our DFT code, 3 runs (106 atoms): 447 to 492 s each on 16 vCPUs (Intel Xeon).", "relaxations of the film with the guest taken out, in r²SCAN at the searches' cutoff, in our DFT code (105 atoms): 418 s on 4 vCPUs (AMD EPYC)."]}